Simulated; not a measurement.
{"formula": "LiCrSnS4", "space_group": "Imma", "property": "electric field gradients and quadrupole couplings", "method": {"name": "r²SCAN", "program": "dft", "known_error": "In our tests on 74 crystals, none a known magnet or with a U, 83 quadrupole couplings lay typically 10% from the measured ones, but small ones can be far off, and in four salts with nearly degenerate d orbitals Fe's Mössbauer splittings were mostly 1.6 to 3 times too large."}, "notes": ["The gradients are for atoms at rest. Vzz is the tensor's principal value of largest size. A coupling is the size of eQVzz/h, for the isotope's tabulated quadrupole moment Q (Stone, IAEA, INDC(NDS)-0833, 2021). A site's number counts its element's sites in the structure's order.", "Spin–orbit coupling is left out, which can move the gradients at and beside Sn. In our tests it moved some heavy elements' by next to nothing, and Bi's in Bi₂Se₃ by over half.", "The gradients are those of the magnetic state, whose order, uneven filling of the orbitals or slight distortion can give a site a gradient or an asymmetry that the structure's symmetry forbids. Where it makes a site's atoms differ, the largest is given. An NQR line leaves out the hyperfine field of that order, which would split it.", "The remaining notes are on the crystal's structure and ground state.", "r²SCAN can choose the wrong magnetic order, or give one to a crystal that really has none."], "caution": "Some of these results are doubtful; see the notes after them.", "structure": {"cell": {"a": 7.212, "b": 7.449, "c": 10.303}, "sites": [["Li", "4e", 0, 0.25, 0.6358], ["Cr", "4c", 0.25, 0.25, 0.25], ["Sn", "4a", 0, 0, 0], ["S", "8h", 0, 0.0297, 0.2458], ["S", "8i", 0.2453, 0.25, 0.0141]], "relaxed_in": "r²SCAN", "starting_structure": "a calculated one, made by putting other elements into a structure from the Materials Project or the Crystallography Open Database and relaxing it with the learned potential PET-OMat"}, "values": {"sites": {"Li": {"Vzz_1e21_V_per_m2": -0.041, "asymmetry": 0.81, "Vzz_axis": "along b", "isotope": "7Li", "quadrupole_coupling_size_MHz": 0.039, "highest_NQR_line_MHz": 0.022}, "Cr": {"Vzz_1e21_V_per_m2": -0.81, "asymmetry": 0.28, "isotope": "53Cr", "quadrupole_coupling_size_MHz": 2.93, "highest_NQR_line_MHz": 1.48}, "Sn": {"Vzz_1e21_V_per_m2": -3.7, "asymmetry": 0.33}, "S1": {"Vzz_1e21_V_per_m2": 5.99, "asymmetry": 0.66, "isotope": "33S", "quadrupole_coupling_size_MHz": 10.1, "highest_NQR_line_MHz": 5.37}, "S2": {"Vzz_1e21_V_per_m2": -5.8, "asymmetry": 0.53, "isotope": "33S", "quadrupole_coupling_size_MHz": 9.73, "highest_NQR_line_MHz": 5.09}}}, "ground_state": {"method": "r²SCAN", "program": "dft", "energy_above_hull_meV_per_atom": 0, "magnetic_order": "antiferromagnetic"}, "notes_on_the_results": {"notes": ["Where the asymmetry is near 1, Vzz's sign and axis say little.", "The remaining notes are on the crystal's structure and ground state.", "Without a U, the gap in r²SCAN of a compound with moments on an open d shell can be several times too narrow."]}, "run_times": {"this_property": ["r²SCAN single point with electric field gradients (28 atoms, 72 k-points, spin-polarised): 24 s on 16 vCPUs (AMD EPYC)."]}}